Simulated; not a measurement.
{"material": "amorphous Zr₇₈La₂₂ oxide", "nominal_atomic_percent": {"La": 7.61, "O": 65.4, "Zr": 26.99}, "how_its_cells_were_made": "The learned potential PET-MAD-S 1.6 cooled 6 melts of about 103 atoms (starting temperature 3600 to 4400 K) at 80 to 97 K/ps, with its pressure corrected to DFT's, to 45% of their starting temperature, and then to 300 K in a few ps. VASP, in r²SCAN+rVV10 without spin, then relaxed each glass's atoms and volume at 0 K. Springs kept the hot anions from pairing. So fast a quench leaves more disorder than a real glass has, and the composition may really crystallise or unmix.", "cell": "Number 6 of 6. One cell's values scatter about the glass's.", "atoms_in_the_cell": {"La": 8, "O": 68, "Zr": 28}, "structure": {"method": "A learned potential's quench, last relaxed in r²SCAN+rVV10 by our DFT code.", "cubic_cell_side_angstrom": 11.131, "positions_angstrom": {"La": [[10.51, 4.84, 3.19], [8.05, 0.33, 9.4], [5.22, 1.77, 6.65], [8.13, 7.16, 9.53], [3.94, 6.0, 6.96], [10.44, 0.39, 1.12], [6.08, 4.35, 4.35], [4.37, 7.81, 3.43]], "O": [[2.03, 4.77, 10.96], [4.18, 5.66, 4.65], [7.26, 6.67, 4.92], [9.52, 7.73, 7.05], [9.75, 7.11, 2.92], [1.66, 8.33, 7.41], [10.99, 9.37, 2.03], [0.44, 3.85, 9.19], [11.08, 0.28, 3.48], [8.04, 7.59, 0.96], [2.46, 10.79, 2.61], [10.23, 5.74, 5.52], [3.57, 4.6, 2.21], [6.33, 3.2, 1.85], [8.83, 9.93, 0.2], [2.14, 11.11, 5.17], [10.55, 7.87, 10.08], [7.93, 0.56, 2.35], [0.76, 3.74, 4.94], [6.83, 9.0, 2.94], [2.2, 8.41, 4.87], [10.79, 9.06, 5.22], [4.64, 10.66, 7.62], [2.04, 7.31, 10.16], [3.68, 0.67, 0.18], [9.63, 5.28, 10.37], [10.05, 1.54, 9.67], [9.72, 2.52, 4.21], [4.93, 0.07, 4.92], [1.98, 2.3, 3.41], [4.67, 3.43, 10.89], [7.46, 2.79, 9.89], [5.55, 4.16, 7.13], [6.57, 5.5, 10.64], [1.14, 2.09, 6.78], [7.11, 1.84, 4.57], [10.54, 10.2, 8.34], [2.33, 8.21, 2.05], [4.16, 6.66, 0.7], [7.58, 10.03, 5.51], [8.19, 4.78, 2.98], [4.78, 9.26, 1.33], [6.17, 8.41, 10.25], [5.14, 0.83, 2.5], [6.38, 0.11, 11.0], [4.75, 8.67, 5.55], [0.27, 6.1, 7.95], [7.79, 9.6, 8.06], [2.63, 4.11, 7.76], [6.77, 7.14, 7.48], [9.73, 2.67, 1.45], [1.82, 5.73, 5.89], [1.96, 10.72, 8.05], [4.32, 8.11, 7.98], [7.41, 1.45, 7.37], [7.92, 4.14, 5.74], [4.45, 2.08, 8.86], [5.94, 6.13, 2.59], [1.08, 10.29, 10.89], [4.39, 5.57, 9.25], [3.36, 9.46, 10.0], [1.89, 1.66, 9.51], [4.15, 2.83, 4.71], [0.23, 6.34, 0.95], [9.89, 3.28, 7.37], [10.1, 0.68, 6.32], [7.99, 4.97, 8.35], [1.53, 5.75, 3.19]], "Zr": [[6.71, 10.97, 3.91], [3.48, 0.3, 9.26], [0.43, 5.81, 9.99], [8.23, 2.57, 2.65], [6.82, 9.39, 0.82], [2.26, 6.16, 1.35], [7.78, 6.94, 3.0], [6.12, 4.19, 9.1], [2.99, 9.58, 6.43], [8.64, 2.28, 6.03], [1.04, 9.01, 9.33], [0.41, 7.25, 6.13], [9.38, 9.75, 6.6], [0.7, 4.25, 7.0], [8.36, 5.98, 6.45], [4.31, 7.55, 9.96], [5.33, 4.98, 1.01], [2.8, 3.46, 9.6], [0.32, 0.98, 8.22], [3.53, 1.01, 3.74], [10.09, 7.97, 1.03], [1.0, 9.66, 3.68], [5.4, 1.65, 0.68], [2.65, 4.33, 4.1], [6.06, 8.97, 7.1], [9.35, 3.58, 9.37], [2.92, 9.85, 0.9], [0.5, 1.67, 4.82]]}}, "density": {"method": "The volume that VASP's r²SCAN+rVV10 gave after the learned potential's quench.", "known_error": "It was 4% from the measured density (root mean square) in 45 oxide glasses and dense films.", "g_per_cm3": 5.72}, "thermal_conductivity": {"method": "Calculated by the harmonic theory of Allen and Feldman, in r²SCAN+rVV10 without spin, by our plane-wave PAW DFT code. That relaxed the cell's atoms again at its volume, to 0.003 eV/Å, and found its force constants by perturbation theory, at 500 eV and Γ. They were interpolated to 4×4×4 wavevectors, with the long-ranged forces of the Born charges. A mode's diffusivity sums its couplings to the others by the heat flux, and we gave that sum's delta function a Gaussian's standard deviation of 1 meV, which is four spacings of the lower half of the modes. The modes have Bose–Einstein statistics, and the structure is frozen at every temperature. Anharmonicity, the long free paths of sound waves, any electrons' heat and a film's interfaces are left out.", "known_error": "It usually reads low, and it failed its check on films. For about 55 bulk oxide glasses at room temperature, it gave a median 0.8 of the measured value, and 0.65 to 1.1 for eight in ten. About a quarter of those were measured as diffusivities, which we multiplied by our own heat capacities. For 19 oxide and nitride films the median was 0.8 too, but that range was 0.5 to 1.6, and it predicted the changes between one laboratory's films no better than assuming none. In–Zn and In–Ga–Zn oxides read 0.45 to 0.75, and no oxide of Hf or Zr could be checked. Other temperatures are nearly unchecked, and the cold values can be much lower still, as Si₃N₄'s was at 100 K.", "at_300_k_w_per_m_k": 0.953, "along_x_y_and_z_at_300_k_w_per_m_k": [0.963, 0.975, 0.922], "by_temperature_w_per_m_k": {"100 K": 0.471, "150 K": 0.663, "200 K": 0.798, "250 K": 0.89, "300 K": 0.953, "400 K": 1.03, "500 K": 1.07, "600 K": 1.09}}, "dielectric_response": {"method": "Perturbation theory in r²SCAN+rVV10 by our DFT code, on a shifted 2×2×2 mesh, with the ions' part from the harmonic modes at Γ. One soft mode can dominate that part in a cell.", "known_error": "These weren't themselves checked against measurements. In 356 oxide cells both constants were a median 2% above those of a method in VASP, whose static constant erred by about 25% against measured oxides. That one was 1.6 to 1.8 times too high for five of nine films with much La or Zr, and only 0.4 to 0.6 of the four highest measured constants, those of Nb₂O₅, SrTa₂O₆, LaLuO₃ and a bismuth borate.", "electronic_dielectric_constant": 4.63, "static_dielectric_constant": 24.8, "mean_born_charges_e": {"La": 4.26, "O": -2.61, "Zr": 5.13}}, "run_times": ["r²SCAN+rVV10 relaxation, perturbation theory with a field and Allen–Feldman sums in our DFT code (104 atoms): 619 s on 16 vCPUs (AMD EPYC)."]}